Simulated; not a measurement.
{"formula": "Mg5Ni9P7", "space_group": "P-6", "property": "optical response and colour of a metal", "method": {"name": "r²SCAN", "program": "dft", "known_error": "In our tests on 21 metals, its reflectance near 633 nm missed the measured one by 4 percentage points in the median, but by 19 to 28 in copper, TiN and AuAl₂, and in an earlier test by 38 in VN."}, "notes": ["The spectrum is that of independent particles, without local fields or spin–orbit coupling. The free electrons' damping isn't calculated, but taken as 0.1 eV. The transitions between bands are smeared by 0.1 eV, and their lifetimes, which would smooth peaks and dips, are left out.", "A reflectance is a flat surface's at normal incidence, and the colour is that of its mirror reflection in daylight. They and ε are means over polarisations. The film is free-standing and has that mean ε, and the sunlight is AM1.5G. The sphere is far smaller than the wavelength, and a value for a range is a mean over photon energy. The dip is the lowest clear local minimum from 390 to 750 nm, and its place is only rough.", "The lowest plasmon is taken as the first energy at which ε₁ rises through zero with an ε₂ under 2, or under 5 if that zero is sharp. The strongest peak of energy loss can lie far higher. Over 8 eV ε₁ often grazes zero, so the plasmon can be many eV wide, and another zero could have counted. Its energy hasn't been tested against measurement."], "values": {"unscreened_plasma_energy_of_free_electrons_eV": 1.83, "least_unscreened_plasma_energy_over_polarisations_eV": 1.21, "polarisation_of_plasmon_and_onset": "along c", "lowest_plasmon_eV": 19.46, "interband_onset_eV": null, "reflectance_percent": {"450 nm": 37, "550 nm": 41, "633 nm": 46, "650 nm": 48}, "permittivity_at_633_nm": {"ε1": -0.24, "ε2": 12}, "dip_in_reflectance": {"wavelength_nm": 480, "reflectance_percent": 35}, "interband_ε2": {"0.5 eV": 48, "0.75 eV": 39, "1 eV": 38, "1.25 eV": 29, "1.5 eV": 24, "2 eV": 12, "3 eV": 12, "5 eV": 7.9}, "plasmonic_quality_−ε1/ε2_at_633_nm": 0.02, "colour_CIELAB": {"L*": 70, "a*": 4, "b*": 4, "C*": 6}, "sunlight_absorbed_by_an_opaque_piece_percent": 49, "daylight_through_a_10_nm_film_percent": 38, "width_of_hyperbolic_range_eV": 0.0, "absorption_of_a_small_sphere_in_water_um2_per_um3": {"400 to 700 nm": 17, "700 to 1350 nm": 6.1}, "mean_interband_ε2_from_800_to_2500_nm": 34}, "structure": {"cell": {"a": 9.229, "c": 3.637}, "sites": [["Mg", "1a", 0, 0, 0], ["Mg", "1d", "1/3", "2/3", 0.5], ["Mg", "3j", 0.4394, 0.2126, 0], ["Ni", "3j", 0.1152, 0.727, 0], ["Ni", "3k", 0.027, 0.261, 0.5], ["Ni", "3k", 0.5022, 0.461, 0.5], ["P", "1f", "2/3", "1/3", 0.5], ["P", "3j", 0.0903, 0.4711, 0], ["P", "3k", 0.2403, 0.2204, 0.5]], "relaxed_in": "r²SCAN", "starting_structure": "a calculated one from the Materials Project"}, "ground_state": {"method": "r²SCAN", "program": "dft", "energy_above_hull_meV_per_atom": 3, "magnetic_order": "none"}, "notes_on_the_results": {"notes": ["The free electrons' plasma energy is 1.83 eV (1.2 across c and 2.7 along c). The plasmon is given for light polarised along c, where the crystal conducts best. That polarisation's ε₁ first rises through zero at 0.78 eV, but with an ε₂ of 30 that is too damped to count as a plasmon. The lowest zero that is sharp, or has little loss, is the plasmon at 19.46 eV.", "Up to 8 eV, the mean ε₂ of the transitions between bands has a local peak of 12 at 3.0 eV. For light polarised along c, the ε₂ of the transitions between bands is already over 1 at 0.3 eV, the lowest energy that is looked at, so no onset is given. A clear window, in which it stays under 1 just above the plasmon, is looked for only where the plasmon lies under 5 eV.", "At 633 nm, by axis, ε is −1.8 + 13i across c and 2.9 + 10i along c. Depending on the polarisation, it reflects 50% across c and 38% along c, a contrast of 12 points.", "Between 0.5 and 5 eV, a small sphere of it in water absorbs with its most prominent peak at 2.48 eV, where its cross-section for each volume is 19 μm² per μm³ and ε is 3.2 + 7.5i for the polarisation that absorbs most. By 5 eV that cross-section has risen further, to 47. The sphere's plasmon needs ε₁ near −3.5 and a small ε₂.", "From 0.3 eV, the lowest energy that is looked at, to 0.77 eV, ε₁ is negative for one polarisation and positive for another, and that is the widest of several such stretches. But to count as hyperbolic it has to be larger in size than ε₂ in both, and no such range is 0.05 eV wide. Within that stretch it comes nearest at 0.57 eV, where ε is 13 + 47i across c and −11 + 37i along c."]}, "run_times": {"this_property": ["r²SCAN single point with independent-particle optics (21 atoms, 300 k-points, 256 bands, k·p interpolation between the k-points): 71 s on 16 vCPUs (AMD EPYC)."]}}